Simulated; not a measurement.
{"material": "amorphous SiO₂/largely crystalline HfO₂ with an oxide layer of 75% Ti and 25% W", "family": "dipole layers between amorphous silica and largely crystalline hafnia", "design": {"dopant": "W", "codopant": "Ti", "share": 75}, "added_cations_1e14_per_cm2": {"Ti": 5.44, "W": 1.81}, "method": "Learned potentials made this structure. NEP89 quenched the two films, and PET-MAD relaxed them, and then, with every mass set to 25 u, melted the middle of the stack at 5000 K, held it at 3200 K for 4.5 ps, cooled it to 1400 K in 9 ps and then to 100 K, and relaxed it. r²SCAN at 500 eV (PAW, Γ point, dipole correction) then relaxed it for up to 12 steps, towards 0.12 eV/Å. Atoms tagged 0 stayed where the potentials put them, and those tagged 2 moved as one body. The undoped stacks' and crystalline oxides' values were calculated beforehand in the DFT code, with the same PAW files. A threshold shift is the vacuum step of a blank, which is the same stack with a layer of HfO₂, less this stack's.", "check_against_measurements": "This method missed its check: for six elements, differences between mean shifts were 0.32 V off, where 0.25 was allowed and predicting no change gives 0.44. That supports a large change's direction, and not its size. The other quantities are unchecked. Measured with Ti alone, in other stacks: about +0.25 V for 1 nm of its oxide (Maeng et al., Applied Physics Letters 96, 082905, 2010). No measured shift was compared for W.", "limits": "There is no silicon channel, gate metal or fixed charge, and the layer was put at the interface by hand. The potentials have no explicit long-range electrostatics. PET-MAD's energies favour large dipoles more than r²SCAN's do, so it probably exaggerates differences between layers. The slab's free faces can set its gap. The melt's height is fixed by an assumed volume for each oxide, which the added thickness mostly repeats.", "note": "This is one small glass. Its step scatters from glass to glass by 0.6 to 1.2 V, depending on the layer, so only the mean of many is a prediction. A state's shares are as the DFT code divides it among the atoms, and another division would give other shares.", "zero_of_the_shifts": "The blank only adds HfO₂ to HfO₂, which should shift nothing, yet its vacuum step lies 0.26 ± 0.05 V from that of the stack with no layer, for an unknown cause. So the zero of these shifts is unsure by about that much, and those from the blank were mostly more negative than the measured ones. This layer's mean shift is negative from the blank and positive from the stack with no layer, so the calculation doesn't show which way it moves a threshold.", "threshold_shift_of_all_cells_V": {"mean": -0.244, "standard_error": 0.078, "cells": 125, "mean_from_the_stack_with_no_layer": 0.011}, "r2SCAN": {"vacuum_step_hafnia_less_silica_eV": -1.686, "slab_gap_eV": 3.436, "highest_filled_state_shares": {"O": 0.95, "Si": 0.0, "Hf": 0.05, "Ti": 0.0, "W": 0.0}, "lowest_empty_state_shares": {"O": 0.23, "Si": 0.0, "Hf": 0.06, "Ti": 0.7, "W": 0.01}, "threshold_shift_V": 0.224, "largest_force_left_eV_per_angstrom": 0.911, "dopants": {"Ti": {"effective_coordination_number": 4.31, "oxygen_bond_angstrom": 1.852, "share_of_its_oxygens_on_Si": 0.22, "share_of_its_oxygens_on_Hf": 0.7}, "W": {"effective_coordination_number": 3.95, "oxygen_bond_angstrom": 1.779, "share_of_its_oxygens_on_Si": 0.0, "share_of_its_oxygens_on_Hf": 0.75}}, "Si_O_Si_bridges": 44, "oxygens_on_one_Si": 8, "O_O_bonds": 0}, "structure_from_the_learned_potentials": {"cell_angstrom": [10.5, 10.5, 29.0], "elements": "O Si O O O O O O O O O O O Si Si Si O O Si Si O O O O Si Si O Si Si O Si O Si O O O O Si O Si Si O O O Si O O O O O Si O O O O O O O Si O Si O Si O O Si Si Si Si O O O Hf O O Hf Hf O O O O O O O O O O O O Hf O O O Hf O Hf O O O O O O Hf O Hf O O Hf Hf Hf O O Hf O O O Hf Hf O O O O Hf O Hf Hf O Hf O Hf O Hf O O Hf Hf O O O Hf O O O Hf O O O O Ti O O O O Ti O Ti Ti O O W O O W O O O O O Ti Ti", "tags": "01100111000100001100110111110001100100111000001010010110000111100011001111121122222111212221111211212221112211212222112211212122112221122211121211111111111111111111111111", "positions_angstrom": [[9.02, 7.674, 5.893], [7.629, 7.971, 12.043], [3.177, 7.4, 10.416], [6.569, 7.898, 8.503], [5.704, 0.952, 7.545], [3.016, 8.946, 12.447], [6.696, 6.606, 12.394], [2.626, 1.894, 9.257], [7.184, 9.766, 5.955], [5.627, 4.313, 5.327], [6.888, 3.154, 7.212], [1.374, 3.372, 11.022], [9.786, 10.264, 5.853], [10.114, 6.482, 6.231], [3.222, 9.884, 6.173], [6.782, 3.162, 5.584], [8.509, 7.778, 13.359], [10.069, 4.378, 12.484], [4.653, 4.762, 6.593], [9.652, 3.538, 5.868], [5.598, 6.038, 10.172], [2.961, 4.724, 9.48], [3.261, 10.345, 7.725], [5.846, 2.702, 9.568], [5.656, 5.532, 11.709], [2.331, 6.253, 9.636], [2.087, 9.848, 10.025], [9.738, 3.182, 13.575], [9.175, 4.836, 8.49], [6.327, 1.685, 5.093], [5.993, 0.391, 6.021], [7.067, 10.206, 9.795], [3.212, 8.965, 10.842], [0.166, 2.249, 5.726], [3.303, 5.57, 6.168], [1.116, 5.323, 16.179], [5.41, 5.811, 7.559], [2.508, 6.942, 6.585], [4.624, 9.702, 10.552], [0.56, 0.553, 13.781], [7.71, 8.85, 9.186], [2.224, 7.022, 8.178], [3.272, 8.268, 6.093], [9.987, 6.098, 7.823], [8.67, 9.215, 6.384], [1.891, 0.118, 5.552], [8.247, 8.011, 10.524], [4.352, 3.371, 7.429], [5.962, 1.253, 11.675], [10.084, 5.055, 5.421], [0.534, 0.724, 6.256], [9.667, 4.297, 9.907], [1.067, 7.062, 5.874], [0.998, 5.965, 10.57], [6.242, 4.011, 11.765], [8.748, 9.251, 8.005], [8.274, 3.358, 5.012], [9.363, 3.619, 7.451], [5.638, 2.512, 8.018], [0.386, 9.563, 13.106], [6.048, 10.264, 11.062], [4.264, 5.573, 12.515], [2.734, 3.225, 10.181], [4.597, 10.316, 5.453], [0.81, 0.624, 7.885], [6.348, 6.304, 8.759], [5.506, 2.708, 11.146], [0.274, 4.556, 11.041], [2.168, 0.381, 8.775], [7.698, 5.417, 8.754], [6.652, 9.267, 12.191], [3.908, 2.927, 11.262], [6.604, 3.309, 15.141], [7.167, 9.42, 20.237], [3.422, 0.893, 19.05], [2.036, 0.942, 23.555], [1.987, 10.352, 19.864], [8.67, 6.227, 15.552], [3.785, 7.34, 23.987], [3.785, 10.147, 23.928], [7.284, 10.149, 23.936], [7.287, 2.091, 23.986], [3.786, 4.898, 23.933], [9.688, 5.056, 18.31], [8.11, 3.792, 19.856], [3.798, 6.215, 20.437], [9.026, 4.945, 21.979], [2.121, 6.744, 18.478], [9.034, 7.666, 22.172], [9.035, 0.944, 23.558], [5.534, 10.193, 21.974], [0.192, 7.684, 16.937], [2.87, 2.017, 16.621], [5.353, 10.269, 19.791], [0.343, 9.035, 20.327], [2.036, 6.192, 23.56], [3.663, 6.309, 15.385], [2.747, 3.706, 14.651], [9.024, 10.193, 21.974], [8.31, 1.357, 18.969], [7.283, 4.9, 23.941], [5.534, 4.944, 21.979], [5.537, 0.943, 23.559], [1.926, 8.675, 15.33], [9.58, 4.711, 16.381], [6.514, 8.26, 15.379], [3.785, 2.088, 23.986], [0.286, 3.529, 22.46], [9.922, 2.697, 19.12], [2.13, 5.113, 19.863], [2.033, 4.94, 21.977], [10.145, 1.69, 13.065], [3.787, 8.778, 22.457], [2.036, 2.414, 22.168], [5.536, 7.665, 22.174], [2.033, 10.189, 21.972], [2.123, 6.969, 16.522], [9.005, 5.79, 20.034], [0.283, 10.148, 23.925], [0.286, 7.34, 23.986], [5.486, 2.717, 16.958], [3.742, 9.189, 20.34], [0.286, 8.777, 22.456], [5.206, 2.47, 14.052], [7.286, 3.534, 22.463], [9.011, 9.992, 19.645], [7.287, 7.342, 23.988], [3.786, 3.529, 22.459], [0.484, 3.775, 20.364], [6.972, 2.826, 18.457], [0.287, 2.089, 23.985], [9.034, 6.194, 23.563], [5.538, 2.416, 22.174], [7.102, 6.401, 20.419], [3.554, 1.736, 14.735], [5.536, 6.193, 23.564], [9.036, 2.417, 22.172], [0.284, 4.898, 23.931], [1.59, 9.388, 18.118], [3.972, 2.699, 18.454], [3.469, 3.534, 20.284], [2.035, 7.663, 22.17], [5.667, 1.737, 19.512], [7.285, 8.783, 22.46], [0.28, 1.005, 19.772], [9.1, 7.689, 19.159], [0.257, 2.874, 17.341], [4.48, 10.403, 15.271], [3.131, 5.427, 13.955], [5.773, 9.904, 17.783], [6.333, 5.233, 14.779], [0.03, 3.503, 14.955], [8.181, 3.24, 13.959], [0.382, 9.558, 16.668], [0.465, 6.38, 20.275], [7.344, 6.758, 14.541], [0.434, 7.712, 18.914], [7.99, 3.486, 16.79], [5.582, 4.416, 18.903], [6.018, 9.896, 16.008], [0.212, 0.355, 15.361], [7.129, 0.664, 15.617], [5.454, 6.026, 19.743], [1.719, 6.534, 13.508], [9.489, 9.882, 17.706], [2.12, 0.997, 13.642], [2.568, 4.143, 17.977], [5.361, 7.144, 18.448], [1.712, 3.488, 16.389], [1.7, 8.378, 13.543]]}, "structure_after_r2SCAN": {"cell_angstrom": [10.5, 10.5, 29.0], "elements": "O Si O O O O O O O O O O O Si Si Si O O Si Si O O O O Si Si O Si Si O Si O Si O O O O Si O Si Si O O O Si O O O O O Si O O O O O O O Si O Si O Si O O Si Si Si Si O O O Hf O O Hf Hf O O O O O O O O O O O O Hf O O O Hf O Hf O O O O O O Hf O Hf O O Hf Hf Hf O O Hf O O O Hf Hf O O O O Hf O Hf Hf O Hf O Hf O Hf O O Hf Hf O O O Hf O O O Hf O O O O Ti O O O O Ti O Ti Ti O O W O O W O O O O O Ti Ti", "tags": "01100111000100001100110111110001100100111000001010010110000111100011001111121122222111212221111211212221112211212222112211212122112221122211121211111111111111111111111111", "positions_angstrom": [[9.02, 7.674, 5.893], [7.647, 8.004, 11.999], [3.226, 7.469, 10.448], [6.569, 7.898, 8.503], [5.704, 0.952, 7.545], [3.184, 9.285, 12.379], [6.994, 6.534, 12.135], [2.618, 1.905, 9.263], [7.184, 9.766, 5.955], [5.627, 4.313, 5.327], [6.888, 3.154, 7.212], [1.361, 3.464, 10.984], [9.786, 10.264, 5.853], [10.114, 6.482, 6.231], [3.222, 9.884, 6.173], [6.782, 3.162, 5.584], [8.54, 8.118, 13.351], [10.258, 4.834, 12.487], [4.653, 4.762, 6.593], [9.652, 3.538, 5.868], [5.548, 5.994, 10.137], [2.97, 4.769, 9.449], [3.261, 10.345, 7.725], [5.891, 2.694, 9.561], [5.79, 5.58, 11.683], [2.4, 6.315, 9.632], [2.057, 9.856, 10.017], [10.076, 3.917, 13.82], [9.175, 4.836, 8.49], [6.327, 1.685, 5.093], [5.993, 0.391, 6.021], [7.09, 10.262, 9.772], [3.263, 9.052, 10.775], [0.166, 2.249, 5.726], [3.303, 5.57, 6.168], [1.803, 6.242, 16.532], [5.41, 5.811, 7.559], [2.508, 6.942, 6.585], [4.636, 9.785, 10.344], [1.383, 1.415, 14.094], [7.715, 8.882, 9.186], [2.224, 7.022, 8.178], [3.272, 8.268, 6.093], [9.987, 6.098, 7.823], [8.67, 9.215, 6.384], [1.891, 0.118, 5.552], [8.35, 8.142, 10.518], [4.352, 3.371, 7.429], [5.898, 1.264, 11.69], [10.084, 5.055, 5.421], [0.534, 0.724, 6.256], [9.688, 4.372, 9.928], [1.067, 7.062, 5.874], [1.052, 6.088, 10.512], [6.241, 4.015, 11.78], [8.748, 9.251, 8.005], [8.274, 3.358, 5.012], [9.363, 3.619, 7.451], [5.638, 2.512, 8.018], [0.924, 10.38, 13.786], [6.024, 10.297, 10.994], [4.5, 5.823, 12.655], [2.719, 3.272, 10.149], [4.597, 10.316, 5.453], [0.81, 0.624, 7.885], [6.348, 6.304, 8.759], [5.503, 2.737, 11.123], [0.331, 4.714, 11.005], [2.168, 0.381, 8.775], [7.698, 5.417, 8.754], [6.521, 9.192, 12.088], [3.922, 3.028, 11.2], [7.228, 4.136, 15.518], [8.18, 10.64, 20.574], [4.402, 2.066, 19.452], [3.036, 2.231, 23.885], [2.969, 11.51, 20.201], [9.55, 7.425, 15.896], [4.785, 8.63, 24.317], [4.785, 11.437, 24.258], [8.284, 11.438, 24.265], [8.286, 3.38, 24.316], [4.785, 6.187, 24.263], [10.423, 6.019, 18.638], [8.972, 4.948, 20.37], [4.775, 7.482, 20.706], [10.025, 6.234, 22.309], [3.08, 7.833, 18.688], [10.034, 8.955, 22.502], [10.034, 2.233, 23.888], [6.534, 11.482, 22.304], [1.192, 8.802, 17.245], [3.761, 3.096, 17.08], [6.348, 11.492, 20.164], [1.333, 10.212, 20.632], [3.035, 7.482, 23.89], [4.286, 6.783, 15.524], [2.998, 4.346, 14.969], [10.024, 11.482, 22.304], [9.277, 2.545, 19.341], [8.283, 6.189, 24.271], [6.534, 6.233, 22.308], [6.536, 2.232, 23.889], [2.911, 9.444, 15.482], [10.273, 5.763, 16.625], [7.244, 9.347, 15.759], [4.785, 3.378, 24.315], [1.286, 4.818, 22.79], [10.853, 3.881, 19.503], [3.12, 6.308, 20.192], [3.033, 6.229, 22.307], [10.798, 2.475, 13.595], [4.787, 10.067, 22.787], [3.036, 3.703, 22.498], [6.535, 8.954, 22.504], [3.032, 11.478, 22.302], [2.975, 7.809, 16.711], [9.94, 6.956, 20.329], [1.283, 11.437, 24.255], [1.286, 8.63, 24.315], [6.358, 3.791, 17.432], [4.734, 10.385, 20.684], [1.286, 10.066, 22.786], [5.609, 3.41, 14.631], [8.285, 4.823, 22.792], [10.014, 11.193, 19.941], [8.287, 8.631, 24.318], [4.786, 4.818, 22.789], [1.447, 5.0, 20.69], [7.913, 4.034, 18.857], [1.287, 3.378, 24.314], [10.034, 7.484, 23.893], [6.538, 3.705, 22.504], [8.071, 7.659, 20.673], [4.002, 2.487, 15.11], [6.536, 7.483, 23.893], [10.035, 3.706, 22.501], [1.284, 6.188, 24.261], [2.622, 10.544, 18.422], [4.891, 3.856, 18.823], [4.458, 4.786, 20.629], [3.035, 8.952, 22.5], [6.627, 2.94, 19.89], [8.285, 10.072, 22.79], [1.279, 2.201, 20.093], [10.103, 8.858, 19.426], [1.018, 3.88, 17.619], [5.058, 11.309, 15.805], [3.461, 5.99, 14.16], [6.704, 11.035, 18.176], [7.192, 6.152, 15.217], [0.254, 4.681, 15.056], [8.508, 3.734, 14.102], [1.453, 10.661, 17.003], [1.421, 7.539, 20.527], [8.026, 7.716, 15.052], [1.424, 8.868, 19.203], [8.751, 4.482, 17.048], [6.533, 5.633, 19.218], [6.692, 10.95, 16.392], [1.59, 1.511, 15.714], [7.679, 1.763, 15.835], [6.42, 7.266, 20.004], [2.105, 7.226, 13.927], [10.556, 11.077, 17.988], [2.897, 1.72, 13.638], [3.41, 5.249, 18.361], [6.331, 8.279, 18.614], [2.531, 4.473, 16.875], [2.198, 9.062, 13.846]]}, "run_times": ["melt and quench of 2 cells with the learned potential PET-MAD, 64 runs (170 atoms): 3,708 to 6,446 s each on 4 vCPUs (AMD EPYC).", "r²SCAN relaxation, 128 runs (170 atoms): 111 to 1,023 s each on 16 vCPUs (AMD EPYC, Intel Xeon).", "HSE06 single point, 4 runs (170 atoms): 633 to 946 s each on 16 vCPUs (AMD EPYC, Intel Xeon)."]}